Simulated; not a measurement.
{"material": "amorphous Y₀.₇Ga₀.₃O₁.₅ on GaN", "family": "amorphous insulators on GaN and silicon carbide", "design": {"channel": "GaN", "host": "Y", "guest": "Ga", "share": 0.3, "nitrogen": 0}, "what": "one periodic stack of amorphous Y₀.₇Ga₀.₃O₁.₅ and GaN(0001), with two interfaces", "formula": "Ga133Y31H18N120O75", "method": "Quenched from the melt with the learned potential PET-MAD, and partly relaxed in r²SCAN with the channel's inner planes held. The barriers use this stack's line-up, HSE06 edges for the channel, and dielectric-dependent PBE0 edges for the vibrating glass. The channel is two mirrored halves, whose backs are capped with hydrogen and face each other across a gap.", "check_against_measurements": {"summary": "Barriers for holes were compared with 18 photoemission values from three groups, mostly of simple oxides on GaN. A change of insulator within one group's values was 0.63 eV off, against 1.03 eV for predicting no change, but among the metal oxides alone it was hardly better than predicting no change. Barriers for electrons failed the same check (1.6 eV off, no better than no change), and oxynitrides, the interface's own dipole and the other properties are unchecked.", "properties": {"barrier for holes": {"bar": "missed, with an error in a change of 0.63 eV, where 0.5 was allowed and predicting no change gives 1.03", "least_change_taken_as_resolved": "0.65 eV"}}, "failed": {"barrier for electrons": "an error in a change of 1.63 eV, against a bar of 0.50 and 1.60 for predicting no change"}}, "known_limit": "Against 12 measured cases on GaN and SiC, ten of this method's conduction edges were within about 0.8 eV, as often high as low. MgO's was about 3 eV too low, and that of an oxide of Al and Ti 1.5 eV too high. So a change in the barrier for electrons between insulators was no better than predicting none.", "caveats": ["By our own rule, a cell is partly crystallised if its cations' strongest Bragg peak is over half a perfect crystal's. Glassy ones have 0.15 to 0.4 of it, and some lie between.", "The hybrid's gaps of these glasses can miss those of real films by about 2 eV either way. Silica's is 9.9 eV against a measured 8.9 (Afanas'ev and Stesmans, 2000), and MgO's barriers on GaN are 2.3 eV for holes and 0.1 for electrons, against a measured 1.2 and 2.8 (Supardan and colleagues, 2019)."], "quench_ps": 13.8, "partly_crystallised": false, "strongest_bragg_peak_of_the_cations": 0.231, "barriers_ev": {"electrons": 1.118, "holes": 1.262}, "r2scan_gap_at_one_k_point_ev": 2.314, "largest_force_left_ev_angstrom": 0.043, "structure_from_learned_potential": {"lattice_angstrom": [[9.567, 5.524, 0.0], [-9.567, 5.524, 0.0], [0.0, 0.0, 46.255]], "sites_fractional": [["Ga", 0.0022, 0.5017, 0.6089], ["Ga", 0.166, 0.8388, 0.6053], ["Ga", 0.0021, 0.0037, 0.6025], ["Ga", 0.1691, 0.3333, 0.6051], ["Ga", 0.338, 0.6672, 0.6094], ["Ga", 0.3379, 0.17, 0.6049], ["Ga", 0.4971, 0.5044, 0.6054], ["Ga", 0.6739, 0.839, 0.6092], ["Ga", 0.4999, 0.9992, 0.6089], ["Ga", 0.6646, 0.3348, 0.6066], ["Ga", 0.8328, 0.6662, 0.6048], ["Ga", 0.8338, 0.1707, 0.6076], ["N", 0.1708, 0.6701, 0.595], ["N", 0.3359, 0.0007, 0.5926], ["N", 0.1701, 0.1677, 0.5909], ["N", 0.3316, 0.5041, 0.5921], ["N", 0.5028, 0.8331, 0.5947], ["N", 0.5018, 0.3391, 0.5921], ["N", 0.6677, 0.6711, 0.5928], ["N", 0.8345, 0.0051, 0.5926], ["N", 0.6647, 0.1668, 0.5937], ["N", 0.8356, 0.4997, 0.593], ["N", 0.9985, 0.8337, 0.5914], ["N", 0.0014, 0.3359, 0.5934], ["Ga", 0.1676, 0.6664, 0.5515], ["Ga", 0.3344, 0.0, 0.5504], ["Ga", 0.1676, 0.1673, 0.5494], ["Ga", 0.3331, 0.5012, 0.5502], ["Ga", 0.5002, 0.833, 0.5517], ["Ga", 0.5006, 0.3344, 0.5501], ["Ga", 0.6667, 0.668, 0.5506], ["Ga", 0.8322, 0.0004, 0.5504], ["Ga", 0.6661, 0.1662, 0.5511], ["Ga", 0.834, 0.4995, 0.5507], ["Ga", 0.9999, 0.8329, 0.5495], ["Ga", 0.9998, 0.3337, 0.5509], ["N", 0.0, 0.5, 0.5366], ["N", 0.1667, 0.8333, 0.5366], ["N", 0.0, 0.0, 0.5366], ["N", 0.1667, 0.3333, 0.5366], ["N", 0.3333, 0.6667, 0.5366], ["N", 0.3333, 0.1667, 0.5366], ["N", 0.5, 0.5, 0.5366], ["N", 0.6667, 0.8333, 0.5366], ["N", 0.5, 0.0, 0.5366], ["N", 0.6667, 0.3333, 0.5366], ["N", 0.8333, 0.6667, 0.5366], ["N", 0.8333, 0.1667, 0.5366], ["Ga", 0.0, 0.5, 0.4943], ["Ga", 0.1667, 0.8333, 0.4943], ["Ga", 0.0, 0.0, 0.4943], ["Ga", 0.1667, 0.3333, 0.4943], ["Ga", 0.3333, 0.6667, 0.4943], ["Ga", 0.3333, 0.1667, 0.4943], ["Ga", 0.5, 0.5, 0.4943], ["Ga", 0.6667, 0.8333, 0.4943], ["Ga", 0.5, 0.0, 0.4943], ["Ga", 0.6667, 0.3333, 0.4943], ["Ga", 0.8333, 0.6667, 0.4943], ["Ga", 0.8333, 0.1667, 0.4943], ["N", 0.1667, 0.6667, 0.4804], ["N", 0.3333, 1.0, 0.4804], ["N", 0.1667, 0.1667, 0.4804], ["N", 0.3333, 0.5, 0.4804], ["N", 0.5, 0.8333, 0.4804], ["N", 0.5, 0.3333, 0.4804], ["N", 0.6667, 0.6667, 0.4804], ["N", 0.8333, 1.0, 0.4804], ["N", 0.6667, 0.1667, 0.4804], ["N", 0.8333, 0.5, 0.4804], ["N", 0.0, 0.8333, 0.4804], ["N", 1.0, 0.3333, 0.4804], ["Ga", 0.1667, 0.6667, 0.4381], ["Ga", 0.3333, 1.0, 0.4381], ["Ga", 0.1667, 0.1667, 0.4381], ["Ga", 0.3333, 0.5, 0.4381], ["Ga", 0.5, 0.8333, 0.4381], ["Ga", 0.5, 0.3333, 0.4381], ["Ga", 0.6667, 0.6667, 0.4381], ["Ga", 0.8333, 1.0, 0.4381], ["Ga", 0.6667, 0.1667, 0.4381], ["Ga", 0.8333, 0.5, 0.4381], ["Ga", 0.0, 0.8333, 0.4381], ["Ga", 1.0, 0.3333, 0.4381], ["N", 0.0, 0.5, 0.4243], ["N", 0.1667, 0.8333, 0.4243], ["N", 0.0, 0.0, 0.4243], ["N", 0.1667, 0.3333, 0.4243], ["N", 0.3333, 0.6667, 0.4243], ["N", 0.3333, 0.1667, 0.4243], ["N", 0.5, 0.5, 0.4243], ["N", 0.6667, 0.8333, 0.4243], ["N", 0.5, 0.0, 0.4243], ["N", 0.6667, 0.3333, 0.4243], ["N", 0.8333, 0.6667, 0.4243], ["N", 0.8333, 0.1667, 0.4243], ["Ga", 0.0, 0.5, 0.382], ["Ga", 0.1667, 0.8333, 0.382], ["Ga", 0.0, 0.0, 0.382], ["Ga", 0.1667, 0.3333, 0.382], ["Ga", 0.3333, 0.6667, 0.382], ["Ga", 0.3333, 0.1667, 0.382], ["Ga", 0.5, 0.5, 0.382], ["Ga", 0.6667, 0.8333, 0.382], ["Ga", 0.5, 0.0, 0.382], ["Ga", 0.6667, 0.3333, 0.382], ["Ga", 0.8333, 0.6667, 0.382], ["Ga", 0.8333, 0.1667, 0.382], ["N", 0.1667, 0.6667, 0.3681], ["N", 0.3333, 1.0, 0.3681], ["N", 0.1667, 0.1667, 0.3681], ["N", 0.3333, 0.5, 0.3681], ["N", 0.5, 0.8333, 0.3681], ["N", 0.5, 0.3333, 0.3681], ["N", 0.6667, 0.6667, 0.3681], ["N", 0.8333, 1.0, 0.3681], ["N", 0.6667, 0.1667, 0.3681], ["N", 0.8333, 0.5, 0.3681], ["N", 0.0, 0.8333, 0.3681], ["N", 1.0, 0.3333, 0.3681], ["H", 0.3333, 1.0, 0.3461], ["H", 0.1667, 0.1667, 0.3461], ["H", 0.3333, 0.5, 0.3461], ["H", 0.5, 0.8333, 0.3461], ["H", 0.6667, 0.6667, 0.3461], ["H", 0.6667, 0.1667, 0.3461], ["H", 0.8333, 0.5, 0.3461], ["H", 0.0, 0.8333, 0.3461], ["H", 1.0, 0.3333, 0.3461], ["Ga", 0.0, 0.5014, 0.0007], ["Ga", 0.1663, 0.8348, 0.0013], ["Ga", 0.0049, 0.0137, 0.0027], ["Ga", 0.1699, 0.335, 0.0004], ["Ga", 0.3316, 0.6672, 0.9975], ["Ga", 0.3365, 0.1688, 0.0009], ["Ga", 0.5009, 0.5058, 0.9979], ["Ga", 0.665, 0.8366, 0.0015], ["Ga", 0.4996, 0.001, 0.0026], ["Ga", 0.6673, 0.3345, 0.9982], ["Ga", 0.8322, 0.6615, 0.0003], ["Ga", 0.8286, 0.1652, 0.0002], ["N", 0.1668, 0.6682, 0.0138], ["N", 0.3327, 0.0013, 0.0147], ["N", 0.1749, 0.1742, 0.0156], ["N", 0.3345, 0.5034, 0.0133], ["N", 0.4956, 0.8316, 0.0143], ["N", 0.5019, 0.3391, 0.0125], ["N", 0.6681, 0.6692, 0.013], ["N", 0.8316, 0.0019, 0.0148], ["N", 0.6654, 0.169, 0.0144], ["N", 0.833, 0.4984, 0.0147], ["N", 0.9979, 0.8366, 0.013], ["N", 0.9997, 0.3318, 0.0129], ["Ga", 0.1674, 0.6666, 0.0559], ["Ga", 0.3332, 0.0003, 0.0567], ["Ga", 0.1685, 0.1684, 0.057], ["Ga", 0.334, 0.5009, 0.0555], ["Ga", 0.4985, 0.8322, 0.0563], ["Ga", 0.501, 0.3349, 0.0553], ["Ga", 0.6666, 0.6664, 0.0558], ["Ga", 0.8328, 0.0003, 0.0567], ["Ga", 0.667, 0.1678, 0.0563], ["Ga", 0.8331, 0.4993, 0.0563], ["Ga", 0.9994, 0.8333, 0.0559], ["Ga", 0.0001, 0.333, 0.0558], ["N", 0.0, 0.5, 0.07], ["N", 0.1667, 0.8333, 0.07], ["N", 0.0, 0.0, 0.07], ["N", 0.1667, 0.3333, 0.07], ["N", 0.3333, 0.6667, 0.07], ["N", 0.3333, 0.1667, 0.07], ["N", 0.5, 0.5, 0.07], ["N", 0.6667, 0.8333, 0.07], ["N", 0.5, 0.0, 0.07], ["N", 0.6667, 0.3333, 0.07], ["N", 0.8333, 0.6667, 0.07], ["N", 0.8333, 0.1667, 0.07], ["Ga", 0.0, 0.5, 0.1123], ["Ga", 0.1667, 0.8333, 0.1123], ["Ga", 0.0, 0.0, 0.1123], ["Ga", 0.1667, 0.3333, 0.1123], ["Ga", 0.3333, 0.6667, 0.1123], ["Ga", 0.3333, 0.1667, 0.1123], ["Ga", 0.5, 0.5, 0.1123], ["Ga", 0.6667, 0.8333, 0.1123], ["Ga", 0.5, 0.0, 0.1123], ["Ga", 0.6667, 0.3333, 0.1123], ["Ga", 0.8333, 0.6667, 0.1123], ["Ga", 0.8333, 0.1667, 0.1123], ["N", 0.1667, 0.6667, 0.1261], ["N", 0.3333, 1.0, 0.1261], ["N", 0.1667, 0.1667, 0.1261], ["N", 0.3333, 0.5, 0.1261], ["N", 0.5, 0.8333, 0.1261], ["N", 0.5, 0.3333, 0.1261], ["N", 0.6667, 0.6667, 0.1261], ["N", 0.8333, 1.0, 0.1261], ["N", 0.6667, 0.1667, 0.1261], ["N", 0.8333, 0.5, 0.1261], ["N", 0.0, 0.8333, 0.1261], ["N", 1.0, 0.3333, 0.1261], ["Ga", 0.1667, 0.6667, 0.1684], ["Ga", 0.3333, 1.0, 0.1684], ["Ga", 0.1667, 0.1667, 0.1684], ["Ga", 0.3333, 0.5, 0.1684], ["Ga", 0.5, 0.8333, 0.1684], ["Ga", 0.5, 0.3333, 0.1684], ["Ga", 0.6667, 0.6667, 0.1684], ["Ga", 0.8333, 1.0, 0.1684], ["Ga", 0.6667, 0.1667, 0.1684], ["Ga", 0.8333, 0.5, 0.1684], ["Ga", 0.0, 0.8333, 0.1684], ["Ga", 1.0, 0.3333, 0.1684], ["N", 0.0, 0.5, 0.1823], ["N", 0.1667, 0.8333, 0.1823], ["N", 0.0, 0.0, 0.1823], ["N", 0.1667, 0.3333, 0.1823], ["N", 0.3333, 0.6667, 0.1823], ["N", 0.3333, 0.1667, 0.1823], ["N", 0.5, 0.5, 0.1823], ["N", 0.6667, 0.8333, 0.1823], ["N", 0.5, 0.0, 0.1823], ["N", 0.6667, 0.3333, 0.1823], ["N", 0.8333, 0.6667, 0.1823], ["N", 0.8333, 0.1667, 0.1823], ["Ga", 0.0, 0.5, 0.2246], ["Ga", 0.1667, 0.8333, 0.2246], ["Ga", 0.0, 0.0, 0.2246], ["Ga", 0.1667, 0.3333, 0.2246], ["Ga", 0.3333, 0.6667, 0.2246], ["Ga", 0.3333, 0.1667, 0.2246], ["Ga", 0.5, 0.5, 0.2246], ["Ga", 0.6667, 0.8333, 0.2246], ["Ga", 0.5, 0.0, 0.2246], ["Ga", 0.6667, 0.3333, 0.2246], ["Ga", 0.8333, 0.6667, 0.2246], ["Ga", 0.8333, 0.1667, 0.2246], ["N", 0.1667, 0.6667, 0.2384], ["N", 0.3333, 1.0, 0.2384], ["N", 0.1667, 0.1667, 0.2384], ["N", 0.3333, 0.5, 0.2384], ["N", 0.5, 0.8333, 0.2384], ["N", 0.5, 0.3333, 0.2384], ["N", 0.6667, 0.6667, 0.2384], ["N", 0.8333, 1.0, 0.2384], ["N", 0.6667, 0.1667, 0.2384], ["N", 0.8333, 0.5, 0.2384], ["N", 0.0, 0.8333, 0.2384], ["N", 1.0, 0.3333, 0.2384], ["H", 0.3333, 1.0, 0.2605], ["H", 0.1667, 0.1667, 0.2605], ["H", 0.3333, 0.5, 0.2605], ["H", 0.5, 0.8333, 0.2605], ["H", 0.6667, 0.6667, 0.2605], ["H", 0.6667, 0.1667, 0.2605], ["H", 0.8333, 0.5, 0.2605], ["H", 0.0, 0.8333, 0.2605], ["H", 1.0, 0.3333, 0.2605], ["O", 0.6586, 0.3457, 0.6466], ["O", 0.0566, 0.7019, 0.7049], ["Y", 0.1631, 0.8905, 0.8751], ["Y", 0.4307, 0.1067, 0.836], ["O", 0.169, 0.488, 0.9145], ["Y", 0.471, 0.5009, 0.8749], ["O", 0.498, 0.5424, 0.9582], ["O", 0.3678, 0.7501, 0.7804], ["Ga", 0.6475, 0.006, 0.9435], ["O", 0.1385, 0.5292, 0.8228], ["O", 0.3336, 0.453, 0.794], ["O", 0.9504, 0.8873, 0.866], ["Ga", 0.61, 0.7055, 0.937], ["O", 0.1822, 0.3348, 0.9595], ["Ga", 0.1832, 0.1512, 0.6612], ["O", 0.5449, 0.4691, 0.7635], ["Ga", 0.2141, 0.1949, 0.94], ["O", 0.896, 0.446, 0.9084], ["Y", 0.1495, 0.6705, 0.9275], ["O", 0.0753, 0.5356, 0.7637], ["Y", 0.3954, 0.9376, 0.7484], ["O", 0.6352, 0.7552, 0.7733], ["O", 0.9644, 0.2252, 0.8896], ["O", 0.3916, 0.1278, 0.7346], ["O", 0.8323, 0.6738, 0.6451], ["O", 0.3099, 0.6494, 0.958], ["O", 0.1286, 0.0472, 0.9136], ["Y", 0.755, 0.4483, 0.8515], ["O", 0.0895, 0.059, 0.7523], ["O", 0.8067, 0.1501, 0.9601], ["O", 0.9981, 0.742, 0.9068], ["O", 0.2475, 0.4351, 0.7285], ["Y", 0.175, 0.7007, 0.6702], ["O", 0.879, 0.3378, 0.844], ["Y", 0.2445, 0.2178, 0.7256], ["Ga", 0.8272, 0.4854, 0.9426], ["Y", 0.0759, 0.458, 0.8697], ["O", 0.9441, 0.3644, 0.7132], ["O", 0.78, 0.8026, 0.9197], ["O", 0.1372, 0.84, 0.6456], ["Ga", 0.9755, 0.8313, 0.6605], ["O", 0.0319, 0.0601, 0.9644], ["Y", 0.7406, 0.1306, 0.8668], ["O", 0.8381, 0.1838, 0.6476], ["O", 0.4432, 0.3623, 0.6974], ["O", 0.9009, 0.859, 0.6943], ["Y", 0.7599, 0.1596, 0.7404], ["Y", 0.7597, 0.646, 0.7909], ["O", 0.3349, 0.1506, 0.9601], ["Ga", 0.8407, 0.7401, 0.8894], ["Y", 0.0735, 0.8859, 0.7264], ["Y", 0.5299, 0.8423, 0.6769], ["O", 0.0089, 0.5089, 0.6491], ["O", 0.862, 0.7082, 0.7486], ["Ga", 0.3424, 0.9975, 0.9444], ["Ga", 0.3217, 0.501, 0.9362], ["O", 0.0737, 0.1193, 0.8298], ["O", 0.3699, 0.1928, 0.7989], ["Y", 0.9768, 0.3106, 0.9331], ["Y", 0.3242, 0.4635, 0.6765], ["O", 0.2976, 0.1166, 0.8666], ["Ga", 0.9047, 0.9584, 0.8337], ["Y", 0.5733, 0.8745, 0.806], ["O", 0.3197, 0.347, 0.9124], ["Y", 0.4257, 0.0922, 0.6807], ["Y", 0.4356, 0.8112, 0.8808], ["Y", 0.1405, 0.0225, 0.7952], ["O", 0.1831, 0.8653, 0.7654], ["O", 0.5063, 0.9575, 0.8447], ["O", 0.1012, 0.207, 0.6915], ["Y", 0.7341, 0.7972, 0.7289], ["O", 0.015, 0.0053, 0.6435], ["O", 0.9567, 0.2459, 0.7661], ["O", 0.1956, 0.3172, 0.6434], ["O", 0.1994, 0.6934, 0.8773], ["Y", 0.6442, 0.5102, 0.6688], ["O", 0.2032, 0.0404, 0.6923], ["Ga", 0.4537, 0.3811, 0.7977], ["O", 0.7506, 0.4732, 0.7034], ["O", 0.8437, 0.6491, 0.9604], ["O", 0.4896, 0.526, 0.6447], ["O", 0.4964, 0.0055, 0.9622], ["O", 0.4833, 0.9805, 0.6485], ["O", 0.3407, 0.1656, 0.6444], ["O", 0.6276, 0.9886, 0.9048], ["O", 0.3202, 0.9036, 0.9108], ["O", 0.6161, 0.2389, 0.8606], ["O", 0.2518, 0.4068, 0.8578], ["O", 0.3405, 0.6607, 0.6525], ["Y", 0.1458, 0.1841, 0.8745], ["O", 0.3707, 0.8718, 0.7026], ["Y", 0.883, 0.0516, 0.6747], ["Y", 0.5828, 0.3304, 0.7336], ["O", 0.7001, 0.8726, 0.6487], ["O", 0.7611, 0.3531, 0.7617], ["O", 0.5969, 0.0277, 0.772], ["O", 0.7579, 0.986, 0.8358], ["O", 0.2133, 0.8994, 0.8268], ["Y", 0.1583, 0.7152, 0.7993], ["Ga", 0.0732, 0.3885, 0.7414], ["Ga", 0.3028, 0.5286, 0.8258], ["O", 0.4597, 0.6725, 0.844], ["O", 0.6344, 0.186, 0.7048], ["O", 0.6975, 0.5703, 0.8807], ["O", 0.9934, 0.4984, 0.9607], ["O", 0.9108, 0.8518, 0.8045], ["O", 0.645, 0.8516, 0.9617], ["Y", 0.9824, 0.8703, 0.9427], ["O", 0.5842, 0.4713, 0.8269], ["O", 0.1725, 0.8483, 0.9608], ["Y", 0.4204, 0.5983, 0.7561], ["O", 0.5264, 0.6745, 0.7098], ["Y", 0.9182, 0.5471, 0.7349], ["Y", 0.9274, 0.3815, 0.7977], ["Y", 0.8223, 0.3407, 0.6735], ["O", 0.7321, 0.9809, 0.7109], ["O", 0.895, 0.5657, 0.8108], ["O", 0.4743, 0.6507, 0.9079], ["O", 0.6776, 0.3417, 0.9591]]}, "structure_after_r2scan": {"lattice_angstrom": [[9.567, 5.524, 0.0], [-9.567, 5.524, 0.0], [0.0, 0.0, 46.255]], "sites_fractional": [["Ga", 0.0009, 0.4989, 0.6087], ["Ga", 0.1654, 0.8358, 0.6055], ["Ga", 0.0013, 0.0008, 0.6026], ["Ga", 0.1689, 0.3305, 0.6056], ["Ga", 0.3372, 0.6643, 0.6094], ["Ga", 0.337, 0.1671, 0.6052], ["Ga", 0.497, 0.5015, 0.6057], ["Ga", 0.6727, 0.8364, 0.6089], ["Ga", 0.4989, 0.9965, 0.6089], ["Ga", 0.6645, 0.333, 0.6065], ["Ga", 0.8318, 0.6636, 0.6046], ["Ga", 0.8335, 0.168, 0.6076], ["N", 0.1702, 0.6676, 0.5948], ["N", 0.335, 0.9981, 0.5925], ["N", 0.1694, 0.1652, 0.5911], ["N", 0.3313, 0.5012, 0.5923], ["N", 0.5019, 0.8307, 0.5945], ["N", 0.5008, 0.3362, 0.5922], ["N", 0.6668, 0.6686, 0.5927], ["N", 0.8343, 0.0027, 0.5925], ["N", 0.6644, 0.1647, 0.5938], ["N", 0.8352, 0.4978, 0.5927], ["N", 0.9983, 0.8315, 0.5914], ["N", 0.0016, 0.3337, 0.5934], ["Ga", 0.1676, 0.6662, 0.5516], ["Ga", 0.3342, 0.9998, 0.5506], ["Ga", 0.1676, 0.1672, 0.5496], ["Ga", 0.3331, 0.5009, 0.5505], ["Ga", 0.5001, 0.8327, 0.5517], ["Ga", 0.5005, 0.3341, 0.5503], ["Ga", 0.6665, 0.6676, 0.5507], ["Ga", 0.8323, 0.0003, 0.5505], ["Ga", 0.666, 0.1659, 0.5512], ["Ga", 0.8339, 0.4993, 0.5506], ["Ga", 0.9998, 0.8327, 0.5496], ["Ga", 1.0, 0.3334, 0.5511], ["N", 0.0, 0.5, 0.5366], ["N", 0.1667, 0.8333, 0.5366], ["N", 0.0, 0.0, 0.5366], ["N", 0.1667, 0.3333, 0.5366], ["N", 0.3333, 0.6667, 0.5366], ["N", 0.3333, 0.1667, 0.5366], ["N", 0.5, 0.5, 0.5366], ["N", 0.6667, 0.8333, 0.5366], ["N", 0.5, 0.0, 0.5366], ["N", 0.6667, 0.3333, 0.5366], ["N", 0.8333, 0.6667, 0.5366], ["N", 0.8333, 0.1667, 0.5366], ["Ga", 0.0, 0.5, 0.4943], ["Ga", 0.1667, 0.8333, 0.4943], ["Ga", 0.0, 0.0, 0.4943], ["Ga", 0.1667, 0.3333, 0.4943], ["Ga", 0.3333, 0.6667, 0.4943], ["Ga", 0.3333, 0.1667, 0.4943], ["Ga", 0.5, 0.5, 0.4943], ["Ga", 0.6667, 0.8333, 0.4943], ["Ga", 0.5, 0.0, 0.4943], ["Ga", 0.6667, 0.3333, 0.4943], ["Ga", 0.8333, 0.6667, 0.4943], ["Ga", 0.8333, 0.1667, 0.4943], ["N", 0.1667, 0.6667, 0.4804], ["N", 0.3333, 1.0, 0.4804], ["N", 0.1667, 0.1667, 0.4804], ["N", 0.3333, 0.5, 0.4804], ["N", 0.5, 0.8333, 0.4804], ["N", 0.5, 0.3333, 0.4804], ["N", 0.6667, 0.6667, 0.4804], ["N", 0.8333, 1.0, 0.4804], ["N", 0.6667, 0.1667, 0.4804], ["N", 0.8333, 0.5, 0.4804], ["N", 0.0, 0.8333, 0.4804], ["N", 1.0, 0.3333, 0.4804], ["Ga", 0.1667, 0.6667, 0.4381], ["Ga", 0.3333, 1.0, 0.4381], ["Ga", 0.1667, 0.1667, 0.4381], ["Ga", 0.3333, 0.5, 0.4381], ["Ga", 0.5, 0.8333, 0.4381], ["Ga", 0.5, 0.3333, 0.4381], ["Ga", 0.6667, 0.6667, 0.4381], ["Ga", 0.8333, 1.0, 0.4381], ["Ga", 0.6667, 0.1667, 0.4381], ["Ga", 0.8333, 0.5, 0.4381], ["Ga", 0.0, 0.8333, 0.4381], ["Ga", 1.0, 0.3333, 0.4381], ["N", 0.0, 0.5, 0.4243], ["N", 0.1667, 0.8333, 0.4243], ["N", 0.0, 0.0, 0.4243], ["N", 0.1667, 0.3333, 0.4243], ["N", 0.3333, 0.6667, 0.4243], ["N", 0.3333, 0.1667, 0.4243], ["N", 0.5, 0.5, 0.4243], ["N", 0.6667, 0.8333, 0.4243], ["N", 0.5, 0.0, 0.4243], ["N", 0.6667, 0.3333, 0.4243], ["N", 0.8333, 0.6667, 0.4243], ["N", 0.8333, 0.1667, 0.4243], ["Ga", 0.0, 0.5, 0.382], ["Ga", 0.1667, 0.8333, 0.382], ["Ga", 0.0, 0.0, 0.382], ["Ga", 0.1667, 0.3333, 0.382], ["Ga", 0.3333, 0.6667, 0.382], ["Ga", 0.3333, 0.1667, 0.382], ["Ga", 0.5, 0.5, 0.382], ["Ga", 0.6667, 0.8333, 0.382], ["Ga", 0.5, 0.0, 0.382], ["Ga", 0.6667, 0.3333, 0.382], ["Ga", 0.8333, 0.6667, 0.382], ["Ga", 0.8333, 0.1667, 0.382], ["N", 0.1667, 0.6667, 0.3681], ["N", 0.3333, 1.0, 0.3681], ["N", 0.1667, 0.1667, 0.3681], ["N", 0.3333, 0.5, 0.3681], ["N", 0.5, 0.8333, 0.3681], ["N", 0.5, 0.3333, 0.3681], ["N", 0.6667, 0.6667, 0.3681], ["N", 0.8333, 1.0, 0.3681], ["N", 0.6667, 0.1667, 0.3681], ["N", 0.8333, 0.5, 0.3681], ["N", 0.0, 0.8333, 0.3681], ["N", 1.0, 0.3333, 0.3681], ["H", 0.3333, 1.0, 0.3461], ["H", 0.1667, 0.1667, 0.3461], ["H", 0.3333, 0.5, 0.3461], ["H", 0.5, 0.8333, 0.3461], ["H", 0.6667, 0.6667, 0.3461], ["H", 0.6667, 0.1667, 0.3461], ["H", 0.8333, 0.5, 0.3461], ["H", 0.0, 0.8333, 0.3461], ["H", 1.0, 0.3333, 0.3461], ["Ga", 0.9993, 0.4992, 0.0004], ["Ga", 0.1654, 0.8325, 0.0009], ["Ga", 0.0039, 0.0118, 0.0021], ["Ga", 0.1694, 0.3331, 0.0002], ["Ga", 0.3307, 0.6648, 0.9973], ["Ga", 0.3357, 0.1662, 0.0005], ["Ga", 0.4997, 0.5035, 0.998], ["Ga", 0.664, 0.8341, 0.0013], ["Ga", 0.4988, 0.9992, 0.0021], ["Ga", 0.6664, 0.3328, 0.998], ["Ga", 0.8313, 0.6589, 0.0001], ["Ga", 0.8272, 0.163, 0.9999], ["N", 0.1661, 0.6663, 0.0136], ["N", 0.3321, 0.9993, 0.0145], ["N", 0.174, 0.1719, 0.0153], ["N", 0.3338, 0.5016, 0.0133], ["N", 0.4953, 0.83, 0.0141], ["N", 0.5008, 0.3367, 0.0123], ["N", 0.6673, 0.6671, 0.0129], ["N", 0.831, 0.0001, 0.0145], ["N", 0.6645, 0.1671, 0.0142], ["N", 0.8326, 0.4964, 0.0146], ["N", 0.9972, 0.8348, 0.0128], ["N", 0.9989, 0.3297, 0.0127], ["Ga", 0.1672, 0.6664, 0.0558], ["Ga", 0.3332, 0.0001, 0.0565], ["Ga", 0.1684, 0.1681, 0.0568], ["Ga", 0.3338, 0.5007, 0.0555], ["Ga", 0.4984, 0.8321, 0.0561], ["Ga", 0.5007, 0.3345, 0.0552], ["Ga", 0.6666, 0.6663, 0.0557], ["Ga", 0.8327, 0.0002, 0.0565], ["Ga", 0.6668, 0.1676, 0.0561], ["Ga", 0.833, 0.4991, 0.0562], ["Ga", 0.9992, 0.8331, 0.0557], ["Ga", 0.9999, 0.3327, 0.0556], ["N", 0.0, 0.5, 0.07], ["N", 0.1667, 0.8333, 0.07], ["N", 0.0, 0.0, 0.07], ["N", 0.1667, 0.3333, 0.07], ["N", 0.3333, 0.6667, 0.07], ["N", 0.3333, 0.1667, 0.07], ["N", 0.5, 0.5, 0.07], ["N", 0.6667, 0.8333, 0.07], ["N", 0.5, 0.0, 0.07], ["N", 0.6667, 0.3333, 0.07], ["N", 0.8333, 0.6667, 0.07], ["N", 0.8333, 0.1667, 0.07], ["Ga", 0.0, 0.5, 0.1123], ["Ga", 0.1667, 0.8333, 0.1123], ["Ga", 0.0, 0.0, 0.1123], ["Ga", 0.1667, 0.3333, 0.1123], ["Ga", 0.3333, 0.6667, 0.1123], ["Ga", 0.3333, 0.1667, 0.1123], ["Ga", 0.5, 0.5, 0.1123], ["Ga", 0.6667, 0.8333, 0.1123], ["Ga", 0.5, 0.0, 0.1123], ["Ga", 0.6667, 0.3333, 0.1123], ["Ga", 0.8333, 0.6667, 0.1123], ["Ga", 0.8333, 0.1667, 0.1123], ["N", 0.1667, 0.6667, 0.1261], ["N", 0.3333, 1.0, 0.1261], ["N", 0.1667, 0.1667, 0.1261], ["N", 0.3333, 0.5, 0.1261], ["N", 0.5, 0.8333, 0.1261], ["N", 0.5, 0.3333, 0.1261], ["N", 0.6667, 0.6667, 0.1261], ["N", 0.8333, 1.0, 0.1261], ["N", 0.6667, 0.1667, 0.1261], ["N", 0.8333, 0.5, 0.1261], ["N", 0.0, 0.8333, 0.1261], ["N", 1.0, 0.3333, 0.1261], ["Ga", 0.1667, 0.6667, 0.1684], ["Ga", 0.3333, 1.0, 0.1684], ["Ga", 0.1667, 0.1667, 0.1684], ["Ga", 0.3333, 0.5, 0.1684], ["Ga", 0.5, 0.8333, 0.1684], ["Ga", 0.5, 0.3333, 0.1684], ["Ga", 0.6667, 0.6667, 0.1684], ["Ga", 0.8333, 1.0, 0.1684], ["Ga", 0.6667, 0.1667, 0.1684], ["Ga", 0.8333, 0.5, 0.1684], ["Ga", 0.0, 0.8333, 0.1684], ["Ga", 1.0, 0.3333, 0.1684], ["N", 0.0, 0.5, 0.1823], ["N", 0.1667, 0.8333, 0.1823], ["N", 0.0, 0.0, 0.1823], ["N", 0.1667, 0.3333, 0.1823], ["N", 0.3333, 0.6667, 0.1823], ["N", 0.3333, 0.1667, 0.1823], ["N", 0.5, 0.5, 0.1823], ["N", 0.6667, 0.8333, 0.1823], ["N", 0.5, 0.0, 0.1823], ["N", 0.6667, 0.3333, 0.1823], ["N", 0.8333, 0.6667, 0.1823], ["N", 0.8333, 0.1667, 0.1823], ["Ga", 0.0, 0.5, 0.2246], ["Ga", 0.1667, 0.8333, 0.2246], ["Ga", 0.0, 0.0, 0.2246], ["Ga", 0.1667, 0.3333, 0.2246], ["Ga", 0.3333, 0.6667, 0.2246], ["Ga", 0.3333, 0.1667, 0.2246], ["Ga", 0.5, 0.5, 0.2246], ["Ga", 0.6667, 0.8333, 0.2246], ["Ga", 0.5, 0.0, 0.2246], ["Ga", 0.6667, 0.3333, 0.2246], ["Ga", 0.8333, 0.6667, 0.2246], ["Ga", 0.8333, 0.1667, 0.2246], ["N", 0.1667, 0.6667, 0.2384], ["N", 0.3333, 1.0, 0.2384], ["N", 0.1667, 0.1667, 0.2384], ["N", 0.3333, 0.5, 0.2384], ["N", 0.5, 0.8333, 0.2384], ["N", 0.5, 0.3333, 0.2384], ["N", 0.6667, 0.6667, 0.2384], ["N", 0.8333, 1.0, 0.2384], ["N", 0.6667, 0.1667, 0.2384], ["N", 0.8333, 0.5, 0.2384], ["N", 0.0, 0.8333, 0.2384], ["N", 1.0, 0.3333, 0.2384], ["H", 0.3333, 1.0, 0.2605], ["H", 0.1667, 0.1667, 0.2605], ["H", 0.3333, 0.5, 0.2605], ["H", 0.5, 0.8333, 0.2605], ["H", 0.6667, 0.6667, 0.2605], ["H", 0.6667, 0.1667, 0.2605], ["H", 0.8333, 0.5, 0.2605], ["H", 0.0, 0.8333, 0.2605], ["H", 1.0, 0.3333, 0.2605], ["O", 0.6613, 0.3458, 0.6462], ["O", 0.0514, 0.6883, 0.7051], ["Y", 0.1607, 0.8813, 0.8747], ["Y", 0.4267, 0.0957, 0.8347], ["O", 0.1668, 0.4808, 0.9142], ["Y", 0.4661, 0.4888, 0.8757], ["O", 0.4959, 0.536, 0.9582], ["O", 0.3617, 0.7367, 0.7804], ["Ga", 0.6451, 0.999, 0.9432], ["O", 0.1343, 0.5156, 0.8227], ["O", 0.3304, 0.4419, 0.794], ["O", 0.9443, 0.8682, 0.8652], ["Ga", 0.6088, 0.6979, 0.9369], ["O", 0.1806, 0.3295, 0.9595], ["Ga", 0.1801, 0.144, 0.6616], ["O", 0.5392, 0.4562, 0.7628], ["Ga", 0.2098, 0.1867, 0.9398], ["O", 0.8917, 0.4363, 0.9081], ["Y", 0.1488, 0.6641, 0.9273], ["O", 0.0723, 0.5209, 0.7635], ["Y", 0.3873, 0.9224, 0.7484], ["O", 0.6285, 0.7419, 0.773], ["O", 0.9615, 0.2163, 0.8896], ["O", 0.3871, 0.1129, 0.7338], ["O", 0.8303, 0.6693, 0.6447], ["O", 0.3082, 0.6439, 0.9579], ["O", 0.1278, 0.0389, 0.9129], ["Y", 0.751, 0.4367, 0.8509], ["O", 0.0852, 0.0457, 0.7521], ["O", 0.804, 0.1445, 0.9598], ["O", 0.9957, 0.7319, 0.9069], ["O", 0.2439, 0.422, 0.7285], ["Y", 0.1717, 0.6902, 0.6705], ["O", 0.876, 0.327, 0.8438], ["Y", 0.2406, 0.2052, 0.7258], ["Ga", 0.8261, 0.4797, 0.9422], ["Y", 0.0722, 0.4484, 0.8698], ["O", 0.9391, 0.3512, 0.7131], ["O", 0.7771, 0.7924, 0.919], ["O", 0.1346, 0.8301, 0.6457], ["Ga", 0.9748, 0.8249, 0.6607], ["O", 0.0305, 0.0539, 0.9636], ["Y", 0.737, 0.1199, 0.8664], ["O", 0.8376, 0.1769, 0.6475], ["O", 0.4394, 0.3484, 0.6972], ["O", 0.8943, 0.8471, 0.6941], ["Y", 0.7531, 0.1464, 0.7403], ["Y", 0.7536, 0.6329, 0.7906], ["O", 0.3318, 0.1438, 0.9597], ["Ga", 0.8362, 0.7243, 0.8895], ["Y", 0.0661, 0.8719, 0.7266], ["Y", 0.5274, 0.8354, 0.6769], ["O", 0.0044, 0.5022, 0.6487], ["O", 0.8547, 0.6948, 0.748], ["Ga", 0.3396, 0.991, 0.9438], ["Ga", 0.3191, 0.4941, 0.9363], ["O", 0.0655, 0.105, 0.8298], ["O", 0.3628, 0.1799, 0.7975], ["Y", 0.9745, 0.3036, 0.9327], ["Y", 0.3267, 0.4573, 0.6771], ["O", 0.2938, 0.1075, 0.8652], ["Ga", 0.8974, 0.9431, 0.8338], ["Y", 0.5668, 0.8609, 0.8061], ["O", 0.3149, 0.3378, 0.9123], ["Y", 0.419, 0.0803, 0.681], ["Y", 0.4329, 0.8016, 0.8805], ["Y", 0.133, 0.0081, 0.7954], ["O", 0.1751, 0.8495, 0.7653], ["O", 0.5003, 0.9453, 0.8444], ["O", 0.0972, 0.1955, 0.6919], ["Y", 0.7277, 0.7861, 0.729], ["O", 0.0126, 0.9985, 0.6435], ["O", 0.9506, 0.2308, 0.7656], ["O", 0.1954, 0.3122, 0.6439], ["O", 0.1965, 0.6848, 0.8768], ["Y", 0.6464, 0.5074, 0.6696], ["O", 0.1959, 0.027, 0.6922], ["Ga", 0.4493, 0.3685, 0.7973], ["O", 0.7476, 0.4605, 0.7037], ["O", 0.8417, 0.6441, 0.9601], ["O", 0.4902, 0.5178, 0.645], ["O", 0.494, 0.9992, 0.9617], ["O", 0.4807, 0.9739, 0.6483], ["O", 0.3363, 0.156, 0.6445], ["O", 0.6245, 0.9798, 0.9045], ["O", 0.3172, 0.8957, 0.9104], ["O", 0.6134, 0.227, 0.8588], ["O", 0.249, 0.395, 0.8577], ["O", 0.339, 0.6539, 0.6519], ["Y", 0.1413, 0.1737, 0.874], ["O", 0.3656, 0.8592, 0.7023], ["Y", 0.879, 0.0426, 0.6748], ["Y", 0.578, 0.3169, 0.7333], ["O", 0.697, 0.867, 0.6483], ["O", 0.7558, 0.3387, 0.7615], ["O", 0.5892, 0.0135, 0.7718], ["O", 0.7516, 0.9723, 0.8359], ["O", 0.2095, 0.8883, 0.8263], ["Y", 0.1516, 0.7014, 0.7996], ["Ga", 0.0684, 0.3737, 0.7412], ["Ga", 0.2991, 0.5165, 0.8259], ["O", 0.4555, 0.6611, 0.844], ["O", 0.6308, 0.1744, 0.7042], ["O", 0.6917, 0.5552, 0.8808], ["O", 0.9917, 0.4936, 0.9604], ["O", 0.9032, 0.8392, 0.8039], ["O", 0.6453, 0.8456, 0.9613], ["Y", 0.9801, 0.8632, 0.9421], ["O", 0.5818, 0.4579, 0.826], ["O", 0.1705, 0.8423, 0.9605], ["Y", 0.4143, 0.5857, 0.7563], ["O", 0.5212, 0.6615, 0.709], ["Y", 0.9137, 0.5342, 0.7355], ["Y", 0.9239, 0.3676, 0.7975], ["Y", 0.819, 0.3324, 0.6735], ["O", 0.725, 0.9683, 0.7103], ["O", 0.8921, 0.5534, 0.8096], ["O", 0.4717, 0.6411, 0.9079], ["O", 0.6755, 0.3382, 0.959]]}, "definitions": "The barrier for holes is the channel's valence edge less the insulator's, and that for electrons is the insulator's conduction edge less the channel's. By our own rule, the glass's valence edge passes over one filled level for every 20 anions, which in oxides usually puts it 0.2 to 0.7 eV under the highest, and with nitrogen can put it further. Its conduction edge passes over up to as many empty levels that are spread over fewer than ten atoms.", "run_times": ["r²SCAN and HSE06 on the channel's crystal (4 atoms): 11 s on 16 vCPUs (Intel Xeon).", "melt, quench and vibrations of the glass with PET-MAD, 6 runs (100 atoms): 1,458 to 2,044 s each on 4 vCPUs (AMD EPYC).", "r²SCAN relaxation of the glass in the DFT code, 6 runs (100 atoms): 153 to 437 s each on 16 vCPUs (AMD EPYC, Intel Xeon).", "levels of the glass in the DFT code, once with HSE06 and twice with dielectric-dependent PBE0, 6 runs (100 atoms): 248 to 917 s each on 16 vCPUs (AMD EPYC, Intel Xeon).", "melt and quench of the insulator on the channel with PET-MAD, 10 runs (287 atoms): 673 to 2,195 s each on 16 vCPUs (AMD EPYC, Intel Xeon).", "r²SCAN relaxation of the stack in the DFT code, 10 runs (377 atoms): 387 to 1,108 s each on 16 vCPUs (Intel Xeon)."]}